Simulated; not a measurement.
{"formula": "BaRh6SiSb3", "space_group": "P-6m2", "property": "relaxed structure and formation energy", "method": {"name": "r²SCAN", "program": "dft", "known_error": "On compounds other than oxides and halides in our tests, it missed measured formation enthalpies by 0.06 eV per atom and volumes by 1.6% on average. Its competing phases and elements may have used any of our builds. Put on one zero, their energies agreed within 0.13 meV per atom in nine of ten, but about one magnetic run in fifty ended in another state."}, "notes": ["A learned potential took the relaxation's first steps, and DFT finished it. No distortion of lower symmetry was looked for, except any that an order of spins or orbitals brings, so the crystal may be unstable against one.", "The values with spin–orbit coupling rest on a further run, with no atom moved. All the others leave it out.", "The hull is built from a list of measured and predicted phases of these elements, in the same method. Most of those were relaxed by a learned potential and then loosely by DFT, which in a few left the potential's cell as it was.", "In our tests the cohesive energies of 22 transition metals missed by 0.4 eV per atom on average, and a compound carries its elements' errors in proportion.", "The states at the Fermi level are averaged over about 0.1 eV.", "A label such as Rh1 counts that element's sites, in the structure's order.", "Our list of phases has no other structure of this formula, so none was compared."], "values": {"formation_energy_eV_per_atom": -0.64, "energy_above_hull_meV_per_atom": 44, "cohesive_energy_eV_per_atom": 4.91, "band_gap_eV": 0.0, "states_at_fermi_level_per_eV_per_atom": 0.36, "unenhanced_sommerfeld_coefficient_mJ_per_K2_per_mol_of_atoms": 0.86, "density_g_per_cm3": 9.73, "volume_Å3_per_atom": 17.81, "magnetic_order": "none", "formation_energy_with_spin_orbit_eV_per_atom": -0.635, "band_gap_with_spin_orbit_eV": 0.0, "states_at_fermi_level_with_spin_orbit_per_eV_per_atom": 0.36, "dimensions_of_bonding": 3, "is_polar": false, "nearest_neighbours_Å": {"Rh–Si": 2.48, "Rh–Sb": 2.66, "Ba–Sb": 3.23}, "neighbours": {"Ba": "6 Sb at 3.23 Å and 6 Rh at 3.41 Å", "Rh1": "1 Si at 2.48 Å, 4 Sb at 2.71 Å and 4 Rh at 2.95 Å", "Rh2": "2 Si at 2.55 Å, 2 Sb at 2.66 Å, 6 Rh (2 at 2.73 and 4 at 2.95 Å) and 2 Ba at 3.41 Å", "Si": "9 Rh (3 at 2.48 and 6 at 2.55 Å)", "Sb": "6 Rh (2 at 2.66 and 4 at 2.71 Å), 2 Sb at 3.13 Å and 2 Ba at 3.23 Å"}, "shortest_distances_of_other_pairs_Å": {"Ba–Ba": 4.0, "Si–Si": 4.0}, "lowest_mixture_of_other_formulas": [{"formula": "BaRh2Sb2", "space_group": "C2/c", "share_of_atoms": 0.303, "formation_energy_eV_per_atom": -0.821, "structure_is_from": "our own calculations"}, {"formula": "Rh2Si", "space_group": "Pnma", "share_of_atoms": 0.273, "formation_energy_eV_per_atom": -0.748, "structure_is_from": "the Materials Project"}, {"formula": "BaRh5Sb3", "space_group": "Cmcm", "share_of_atoms": 0.273, "formation_energy_eV_per_atom": -0.598, "structure_is_from": "Alexandria"}, {"formula": "Rh3Sb2", "space_group": "Cmcm", "share_of_atoms": 0.151, "formation_energy_eV_per_atom": -0.449, "structure_is_from": "our own calculations"}], "energy_above_that_mixture_meV_per_atom": 44}, "structure": {"cell": {"a": 7.523, "c": 3.997}, "sites": [["Ba", "1a", 0, 0, 0], ["Rh", "3j", 0.5237, 0.4763, 0], ["Rh", "3k", 0.2124, 0.7876, 0.5], ["Si", "1c", "1/3", "2/3", 0], ["Sb", "3k", 0.8052, 0.1948, 0.5]], "relaxed_in": "r²SCAN", "before_relaxation": {"source": "a calculated one from the Open Quantum Materials Database", "space_group": "P-6m2", "cell": {"a": 7.585, "c": 4.028}, "sites": [["Ba", "1a", 0, 0, 0], ["Rh", "3j", 0.5252, 0.4748, 0], ["Rh", "3k", 0.2122, 0.7878, 0.5], ["Si", "1c", "1/3", "2/3", 0], ["Sb", "3k", 0.8054, 0.1946, 0.5]]}}, "notes_on_the_results": {"notes": ["The formation energy is relative to bcc Ba, fcc Rh, diamond Si and rhombohedral Sb.", "No lower state came from starting with parallel spins."]}, "run_times": {"relaxation_and_ground_state": ["The learned potential PET-MAD, first guess at the structure, which DFT may not use (11 atoms): 12 s on 4 vCPUs (Intel Xeon).", "r²SCAN single point, 5 runs (11 atoms): from 15 s (225 k-points, light settings) to 29 s (637 k-points) on 4 vCPUs (AMD EPYC), summing to 1.9 min.", "r²SCAN relaxation (11 atoms, 250 k-points, 5 steps): 14 s on 16 vCPUs (AMD EPYC).", "r²SCAN single point with band energies (11 atoms, 270 k-points, bands at 128 k-points): 22 s on 16 vCPUs (AMD EPYC).", "r²SCAN single point with density of states (11 atoms, 128 k-points, 1,024-point k-mesh for the density of states): 29 s on 4 vCPUs (AMD EPYC).", "r²SCAN+SOC single point with density of states (11 atoms, 128 k-points, 1,024-point k-mesh for the density of states): 37 s on 16 vCPUs (AMD EPYC).", "Together these used 30 vCPU-minutes."]}}